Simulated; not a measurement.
{"property": "charge levels of a point defect", "host": "wurtzite GaN", "formula": "GaN", "space_group": "P6_3mc", "defect": "C on a site of Ga", "symbol": "C_Ga", "method": "The defects' values and the gaps are calculated by DFT, and not measured. The main ones are the hybrid HSE06's, with r²SCAN's beside them where those were obtained. The program is the DFT code, a plane-wave PAW code, at 420 eV, with one mean-value k-point in each supercell. In every functional the cell is held at r²SCAN's lattice, and the host's sites and the distances between them are r²SCAN's. At each charge r²SCAN relaxed many starts in the small cell (sites, bonds made or broken, spins and random moves), and the best of those in the main cell. HSE06 then relaxed the best few at the charges that might be stable, with further starts where a carrier might settle on one atom. Charged cells have Kumagai and Oba's correction (Phys. Rev. B 89, 195205), by our own code, with the static permittivity. Band edges are the perfect crystal's in the same functional, a hybrid's from a coarse mesh plus r²SCAN's change to a fine one, and they aren't shifted to the measured gap. As a check of the size, r²SCAN's lowest structures were relaxed again in the large cell. There is no spin–orbit coupling, dispersion term or vibrational energy. Each run's spin is collinear and fixed. Open shells with no net spin were tried only on dangling bonds in a covalent crystal, or where some moments had turned over by themselves. Holes on separate anions were mostly tried only with parallel spins, so their net spin is undecided.", "known_error": "Against 60 measured levels of pairs, most of them in Si and none a deep one in an oxide, this method's HSE06 missed by 0.09 eV on average and by at most 0.42, so close levels or spins may be in the wrong order, and 14 of the 60 came out metastable or at or beyond a band's edge. Against 18 measured binding energies HSE06 missed by 0.21 eV on average and by at most 0.74, nearly always binding too strongly. Other functionals' values weren't checked against measurements. Levels in wide-gap oxides and nitrides are probably less sure, since they move with the share of exact exchange. The large cell moved about 95% of r²SCAN's levels and bindings by 0.09 eV or less, though it tends to move a layered host's further. Searching 61 defects again, with three times the random moves, found a lower state in HSE06 for 5 of them, by 0.2 to 0.5 eV, and at 7 of 183 stable charges.", "definitions": "Each charge has the lowest sites, shape and spin that were found for it, so a level may join states on unlike sites. Levels are thermodynamic. Stable charges, structures and unlabelled values are HSE06's. A level at or just beyond an edge is of a localised state, and may lie inside the real gap, above all where HSE06's is too narrow. Another functional's values are for the same charges, from its own valence band, and may lie outside its own gap. They're left out where no such state was obtained in it, or its lowest isn't counted. A state isn't counted if a carrier has over 30% of its weight spread on the far half of the atoms, so shallow, hydrogen-like levels are missing, and such a donor or acceptor shows as charged across the gap. Nor is one in which the host breaks down at an extreme charge, by joining its anions with more holes than the parts bring or by further atoms leaving their sites, though most that have a milder charge's shape do count, as do most pairs with v_O at +2. Such states weren't searched in full. A state's energy is its cell's less the perfect cell's, with its electrons exchanged at the valence band's top and no reservoir for its atoms. Its nearest atoms are in Å from its middle. An atom's moment is the spin in its share of the cell, which can be a neighbour's dangling bond's. A small v is a vacancy.", "notes_with_values_in_HSE06_unless_they_name_another_method": [], "band_gap_eV": {"HSE06": 3.2, "r2SCAN": 2.35}, "stable_charges_in_HSE06": [2, 1], "charge_transition_levels": [{"transition": "(+2/+1)", "above_valence_band_eV": {"HSE06": 0.16, "r2SCAN": -0.27, "r2SCAN_in_the_large_cell": -0.27}, "below_conduction_band_in_HSE06_eV": 3.04}], "states": [{"method": "HSE06", "charge": 2, "stable_for_fermi_levels_eV": [0.0, 0.16], "net_spin_μB": 1, "structure": "One C lies 0.59 Å from a 4-fold site of Ga, with 3 N at 1.39 to 1.41 Å. Its largest moments, in μB, are 0.85 on N.", "energy_eV": {"HSE06": 3535.17}, "of_which_Kumagai_Oba_correction_eV": 0.477, "nearest_atoms": ["C 0.00 0.00 0.00", "N 0.30 0.17 1.35", "N -0.85 0.92 -0.65", "N 0.37 -1.20 -0.65", "N 2.33 1.35 -0.92"], "next_state_found": {"method": "HSE06", "higher_by_eV": {"HSE06": 0.07}, "net_spin_μB": 1, "structure": "One C lies 0.53 Å from a 4-fold site of Ga, with 3 N at 1.41 Å. Its largest moments, in μB, are 0.83 on N."}}, {"method": "HSE06", "charge": 1, "stable_for_fermi_levels_eV": [0.16, 3.2], "net_spin_μB": 0, "structure": "One C lies on a 4-fold site of Ga, with 4 N at 1.55 to 1.58 Å.", "energy_eV": {"HSE06": 3535.327}, "of_which_Kumagai_Oba_correction_eV": 0.081, "nearest_atoms": ["C 0.00 0.00 0.00", "N 1.27 0.73 -0.51", "N -1.27 0.73 -0.51", "N 0.00 -1.47 -0.51", "N 0.00 0.00 1.58"]}, {"method": "HSE06", "charge": 0, "stable_for_fermi_levels_eV": null, "net_spin_μB": 1, "structure": "One C lies 0.53 Å from a 4-fold site of Ga, with 3 N at 1.47 to 1.48 Å. Its largest moments, in μB, are 0.61 on C.", "energy_eV": {"HSE06": 3538.67}, "of_which_Kumagai_Oba_correction_eV": 0}, {"method": "HSE06", "charge": -1, "stable_for_fermi_levels_eV": null, "net_spin_μB": 0, "structure": "One C lies 0.76 Å from a 4-fold site of Ga, with 3 N at 1.28 to 1.46 Å. Of the host's other atoms, these have drawn apart: N–Ga from 1.95 to 2.78 Å.", "energy_eV": {"HSE06": 3542.233}, "of_which_Kumagai_Oba_correction_eV": 0.224}], "search": {"charges_tried": [-1, 0, 1, 2, 3], "r2SCAN_relaxations_in_the_small_cell": 322, "r2SCAN_relaxations_in_the_main_cell": 34, "HSE06_relaxations": 10}, "host_crystal": {"lattice": "relaxed in r²SCAN", "primitive_cell_Å": ["3.1830 0.0000 0.0000", "-1.5915 2.7566 0.0000", "0.0000 0.0000 5.1833"], "atoms_Å": ["Ga 0.0000 1.8377 0.0001", "Ga 1.5915 0.9189 2.5917", "N 0.0000 1.8377 1.9530", "N 1.5915 0.9189 4.5447"], "static_permittivity_in_r2SCAN_xx_yy_zz": [9.6, 9.6, 10.6], "supercells": {"small": {"atoms": 72, "nearest_image_Å": 9.9}, "main": {"atoms": 156, "nearest_image_Å": 12.6, "matrix": [[3, -1, 1], [-2, -3, 2], [1, -2, -2]], "k_point": [0.23, 0.27, 0.25]}, "large": {"atoms": 312, "nearest_image_Å": 16.4}}}, "run_times": ["search of many r²SCAN relaxations, four at a time, in the small cell, 5 runs (72 atoms): 758 to 1,591 s each on 16 vCPUs (AMD EPYC).", "r²SCAN relaxation, in the main cell, 35 runs: 49 to 375 s each on 8 vCPUs (AMD EPYC).", "HSE06 band edges, in the primitive cell (4 atoms): 11 s on 32 vCPUs (AMD EPYC).", "r²SCAN band edges, in the primitive cell, 2 runs (4 atoms): 6 to 9 s each on 32 vCPUs (AMD EPYC).", "HSE06 relaxation, in the main cell, 11 runs: 6 to 19 s each on one H100.", "r²SCAN relaxation, in the large cell: 58 s on 32 vCPUs (AMD EPYC).", "r²SCAN relaxation, in the large cell, 4 runs: 5 to 10 s each on one H100."]}